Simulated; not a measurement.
{"formula": "Zr6Fe2Ag", "space_group": "Immm", "property": "relaxed structure and formation energy", "method": {"name": "r²SCAN", "program": "dft", "known_error": "On magnetic metals in our tests, it missed measured formation enthalpies by 0.08 eV per atom and volumes by 2% on average. Its competing phases and elements may have used any of our builds. Put on one zero, their energies agreed within 0.13 meV per atom in nine of ten, but about one magnetic run in fifty ended in another state."}, "notes": ["A learned potential took the relaxation's first steps, and DFT finished it. No distortion of lower symmetry was looked for, except any that an order of spins or orbitals brings, so the crystal may be unstable against one.", "The hull is built from a list of measured and predicted phases of these elements, in the same method. Most of those were relaxed by a learned potential and then loosely by DFT, which in a few left the potential's cell as it was.", "In our tests the cohesive energies of 22 transition metals missed by 0.4 eV per atom on average, and a compound carries its elements' errors in proportion.", "The states at the Fermi level are averaged over about 0.1 eV.", "A label such as Zr1 counts that element's sites, in the structure's order.", "The formation energy is relative to ω-Zr (lower in r²SCAN than its usual form), ferromagnetic bcc Fe and fcc Ag.", "Our list of phases has no other structure of this formula, so none was compared.", "r²SCAN puts the magnetic metals Cr, Fe and Co too low in energy beside many of their compounds, so one that has been made can seem unstable, most of all where that element is among its competing phases. In our tests, the formation energies of CoSb, Co₂P, Zr₂Co, HfCo₂, FeGe, FeSi and Cr₃Si lay about 0.1 to 0.2 eV per atom above measured ones, but those of Pt's alloys with Cr or Fe (CrPt₃, FePt, FePt₃ and Fe₃Pt) lay about as far below.", "r²SCAN can give a metal moments that are too large, or that the real one lacks, and can choose the wrong order."], "caution": "Some of these results are doubtful; see the notes after them.", "values": {"formation_energy_eV_per_atom": 0.036, "energy_above_hull_meV_per_atom": 135, "cohesive_energy_eV_per_atom": 5.11, "band_gap_eV": 0.0, "states_at_fermi_level_per_eV_per_atom": 0.85, "unenhanced_sommerfeld_coefficient_mJ_per_K2_per_mol_of_atoms": 1.99, "density_g_per_cm3": 7.08, "volume_Å3_per_atom": 20.0, "magnetic_order": "antiferromagnetic", "kind_of_order_is_decided_in_this_method": true, "net_moment_μB_per_formula_unit": 0.0, "dimensions_of_bonding": 3, "is_polar": false, "nearest_neighbours_Å": {"Fe–Fe": 2.43, "Zr–Fe": 2.55, "Zr–Ag": 2.89}, "neighbours": {"Zr1": "2 Fe at 2.55 and 2.96 Å, 2 Ag at 2.89 and 3.16 Å and 9 Zr at 3.13 to 3.56 Å", "Zr2": "3 Fe (1 at 2.56 and 2 at 2.77 Å), 1 Ag at 3.08 Å and 10 Zr at 3.13 to 3.59 Å", "Zr3": "3 Fe (2 at 2.68 and 1 at 2.79 Å), 2 Ag at 2.99 and 3.22 Å and 10 Zr at 3.27 to 3.59 Å", "Fe1": "8 Zr (2 at 2.55, 4 at 2.77 and 2 at 2.79 Å), 1 Fe at 2.89 Å and 1 Ag at 2.94 Å", "Fe2": "1 Fe at 2.43 Å and 8 Zr (2 at 2.56, 4 at 2.68 and 2 at 2.96 Å)", "Ag1": "12 Zr (4 at 3.08, 4 at 3.16 and 4 at 3.22 Å) [icosahedron]", "Ag2": "8 Zr (4 at 2.89 and 4 at 2.99 Å) and 2 Fe at 2.94 Å"}, "lowest_mixture_of_other_formulas": [{"formula": "Zr2Ag", "space_group": "I4/mmm", "share_of_atoms": 0.333, "formation_energy_eV_per_atom": -0.097, "structure_is_from": "the Materials Project"}, {"formula": "ZrFe2", "space_group": "Fd-3m", "share_of_atoms": 0.333, "formation_energy_eV_per_atom": -0.199, "structure_is_from": "the Materials Project"}, {"formula": "Zr", "share_of_atoms": 0.333}], "energy_above_that_mixture_meV_per_atom": 135}, "structure": {"cell": {"a": 8.404, "b": 8.772, "c": 9.766}, "sites": [["Zr", "8l", 0, 0.297, 0.2327], ["Zr", "8m", 0.1943, 0, 0.1743], ["Zr", "8n", 0.295, 0.3103, 0], ["Fe", "4g", 0, 0.1649, 0], ["Fe", "4i", 0, 0, 0.3758], ["Ag", "2b", 0, 0.5, 0.5], ["Ag", "2d", 0.5, 0, 0.5]], "relaxed_in": "r²SCAN", "before_relaxation": {"source": "a calculated one from the Alexandria database", "space_group": "Immm", "cell": {"a": 8.347, "b": 8.866, "c": 9.714}, "sites": [["Zr", "8l", 0, 0.2929, 0.2293], ["Zr", "8m", 0.1969, 0, 0.1742], ["Zr", "8n", 0.3003, 0.3143, 0], ["Fe", "4g", 0, 0.1631, 0], ["Fe", "4i", 0, 0, 0.366], ["Ag", "2b", 0, 0.5, 0.5], ["Ag", "2d", 0.5, 0, 0.5]]}}, "notes_on_the_results": {"notes": ["In its magnetic order, a distortion shifts atoms by up to 0.01 Å, which is averaged out in the structure that is given."]}, "run_times": {"relaxation_and_ground_state": ["The learned potential PET-OMat, first guess at the structure, which DFT may not use (18 atoms): 14 s on 4 vCPUs (Intel Xeon).", "r²SCAN single point, 2 runs (18 atoms): 24 s (5×5×5 k-mesh, light settings) and 47 s (3×3×3 k-mesh, spin-polarised) on 4 vCPUs (Intel Xeon).", "r²SCAN single point, 28 runs (spin-polarised): from 21 s (18 atoms, 128 k-points, light settings) to 6.7 min (72 atoms, 32 k-points, light settings) on 16 vCPUs (Intel Xeon), summing to 49 min.", "r²SCAN relaxation, 6 runs: from 44 s (18 atoms, 108 k-points, 7 steps) to 6.7 min (36 atoms, 63 k-points, spin-polarised, 13 steps) on 16 vCPUs (Intel Xeon), summing to 18 min.", "r²SCAN single point, 3 runs (18 atoms, spin-polarised, light settings): from 55 s (108 k-points) to 65 s (5×5×5 k-mesh) on 16 vCPUs (Intel Xeon), summing to 3.0 min.", "r²SCAN single point with band energies (36 atoms, 128 k-points, bands at 106 k-points, spin-polarised): 8.8 min on 16 vCPUs (Intel Xeon).", "Together these used 21 vCPU-hours."]}}